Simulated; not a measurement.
{"formula": "ZrTaC2", "space_group": "R-3m", "property": "surface energy and work function", "of": {"face": "(1 0 -1 1)", "terminations": ["Zr, with C at 0.68 Å beneath it as cut", "C, with Ta at 0.70 Å beneath it as cut"]}, "method": {"name": "r²SCAN on a slab", "program": "dft", "known_error": "In our r²SCAN tests, work functions were 0.2 eV too low on average and up to 0.7 (37 faces of 16 crystals), and five elements' mean surface energies within 21% of measurement; compounds' are untested."}, "notes": ["The surface stress is rough: in our test on one face of a metal, it went from 0.8 to 1.9 N/m with the mesh and the thickness.", "The slab's two sides differ, so its energy and stress are their means, and any pair of numbers is in the order of the terminations.", "The slab is bare and stoichiometric. A learned potential (PET-OMat) chose its cut and starting positions, from which r²SCAN relaxed it, with its middle held. A reconstruction may have been missed, and no other thickness was tried.", "The values leave out spin–orbit coupling."], "structure": {"cell": {"a": 3.23, "c": 15.917}, "sites": [["Zr", "3a", 0, 0, 0], ["Ta", "3b", 0, 0, 0.5], ["C", "6c", 0, 0, 0.2452]], "relaxed_in": "r²SCAN", "starting_structure": "a calculated one from the Materials Project", "slab": {"atoms": 24, "thickness_A": 16.5, "surface_cell": {"a": 3.23, "b": 5.62, "gamma": 106.7}}}, "values": {"mean_surface_energy_J_per_m2": 3.26, "work_function_eV": [3.01, 5.51], "mean_tensile_surface_stress_averaged_over_directions_N_per_m": 0.6, "outer_atoms_move_out_from_slab_middle_A": [{"Zr": -0.1}, {"C": -0.22}]}, "ground_state": {"method": "r²SCAN", "program": "dft", "energy_above_hull_meV_per_atom": 0, "magnetic_order": "none"}, "notes_on_the_results": {"notes": ["The cut breaks 17.2 Zr–C (2.33 Å), 17.2 Zr–Ta (3.24 Å), 11.5 Ta–C (2.25 Å), 11.5 Ta–Ta (3.23 Å) and 11.5 Zr–Zr (3.23 Å) bonds per nm², for the two new faces together.", "Another cut of this face gives 2.91 J/m²."]}, "run_times": {"this_property": ["The learned potential PET-OMat, first guess at the structure, which DFT may not use (4 atoms): 10 s on 4 vCPUs (AMD EPYC).", "The learned potential PET-OMat, screening and relaxations of candidate slabs, 3 runs (at most 112 atoms): from 26 s (1 face) to 95 s (13 faces) on 16 vCPUs (AMD EPYC), summing to 2.5 min.", "r²SCAN relaxation in a fixed cell (28 atoms, 72 k-points, cell with vacuum, 5 steps): 66 s on 16 vCPUs (Intel Xeon).", "r²SCAN single point (28 atoms, 153 k-points, cell with vacuum): 19 s on 16 vCPUs (Intel Xeon).", "r²SCAN single point (4 atoms, 4,437 k-points): 56 s on 4 vCPUs (Intel Xeon Platinum 8375C).", "r²SCAN relaxation in a fixed cell, 3 runs (cell with vacuum): from 26 s (24 atoms, 84 k-points, 5 steps) to 80 s (24 atoms, 84 k-points, 8 steps) on 16 vCPUs, summing to 3.0 min.", "r²SCAN single point, 5 runs: from 25 s (8 atoms, 2,210 k-points) to 1.7 min (48 atoms, 90 k-points, cell with vacuum) on 16 vCPUs (AMD EPYC), summing to 4.0 min.", "r²SCAN single point (4 atoms, 4,080 k-points): 39 s on 4 vCPUs (AMD EPYC).", "Together these used 3.0 vCPU-hours.", "These runs were for 4 cuts of its faces together."]}}